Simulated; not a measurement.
{"formula": "Zr4Ti3", "space_group": "P6_3/m", "property": "optical response and colour of a metal", "method": {"name": "r²SCAN", "program": "dft", "known_error": "In our tests on 21 metals, its reflectance near 633 nm missed the measured one by 4 percentage points in the median, but by 19 to 28 in copper, TiN and AuAl₂, and in an earlier test by 38 in VN."}, "notes": ["The spectrum is that of independent particles, without local fields or spin–orbit coupling. The free electrons' damping isn't calculated, but taken as 0.1 eV. The transitions between bands are smeared by 0.1 eV, and their lifetimes, which would smooth peaks and dips, are left out.", "A reflectance is a flat surface's at normal incidence, and the colour is that of its mirror reflection in daylight. They and ε are means over polarisations. The film is free-standing and has that mean ε, and the sunlight is AM1.5G. The sphere is far smaller than the wavelength, and a value for a range is a mean over photon energy.", "The lowest plasmon is taken as the first energy at which ε₁ rises through zero with an ε₂ under 2, or under 5 if that zero is sharp. The strongest peak of energy loss can lie far higher. Over 8 eV ε₁ often grazes zero, so the plasmon can be many eV wide, and another zero could have counted. Its energy hasn't been tested against measurement."], "structure": {"cell": {"a": 8.267, "c": 4.924}, "sites": [["Zr", "2c", "1/3", "2/3", 0.25], ["Zr", "6h", 0.045, 0.2479, 0.25], ["Ti", "6h", 0.4884, 0.3914, 0.25]], "relaxed_in": "r²SCAN", "starting_structure": "a calculated one from the Open Quantum Materials Database"}, "values": {"unscreened_plasma_energy_of_free_electrons_eV": 2.56, "least_unscreened_plasma_energy_over_polarisations_eV": 2.18, "polarisation_of_plasmon_and_onset": "along c", "lowest_plasmon_eV": 9.39, "interband_onset_eV": null, "reflectance_percent": {"450 nm": 61, "550 nm": 61, "633 nm": 62, "650 nm": 61}, "permittivity_at_633_nm": {"ε1": -1.6, "ε2": 31}, "interband_ε2": {"0.5 eV": 67, "0.75 eV": 65, "1 eV": 51, "1.25 eV": 40, "1.5 eV": 34, "2 eV": 30, "3 eV": 15, "5 eV": 7.6}, "plasmonic_quality_−ε1/ε2_at_633_nm": 0.05, "colour_CIELAB": {"L*": 83, "a*": 0, "b*": 0, "C*": 0}, "sunlight_absorbed_by_an_opaque_piece_percent": 37, "daylight_through_a_10_nm_film_percent": 16, "width_of_hyperbolic_range_eV": 0.0, "absorption_of_a_small_sphere_in_water_um2_per_um3": {"400 to 700 nm": 12, "700 to 1350 nm": 3.8}, "mean_interband_ε2_from_800_to_2500_nm": 50}, "ground_state": {"method": "r²SCAN", "program": "dft", "energy_above_hull_meV_per_atom": 53, "magnetic_order": "none"}, "notes_on_the_results": {"notes": ["The free electrons' plasma energy is 2.56 eV (2.2 across c and 3.2 along c). The plasmon is given for light polarised along c, where the crystal conducts best. That polarisation's ε₁ first rises through zero at 0.44 eV, but with an ε₂ of 72 that is too damped to count as a plasmon. The lowest zero that is sharp, or has little loss, is the plasmon at 9.39 eV.", "For light polarised along c, the ε₂ of the transitions between bands is already over 1 at 0.3 eV, the lowest energy that is looked at, so no onset is given. A clear window, in which it stays under 1 just above the plasmon, is looked for only where the plasmon lies under 5 eV.", "At 633 nm, by axis, ε is 1.5 + 31i across c and −7.9 + 29i along c. Depending on the polarisation, it reflects 60% across c and 65% along c, a contrast of 5 points.", "The absorption of a small sphere of it in water has no strong, clear peak between 0.5 and 5 eV, but rises to 62 μm² per μm³ by 5 eV. The sphere's plasmon needs ε₁ near −3.5 and a small ε₂.", "From 0.80 eV to 2.01 eV, ε₁ is negative for one polarisation and positive for another, and that is the widest of several such stretches. But to count as hyperbolic it has to be larger in size than ε₂ in both, and no such range is 0.05 eV wide. Within that stretch it comes nearest at 0.95 eV, where ε is 9.5 + 43i across c and −18 + 78i along c."]}, "run_times": {"this_property": ["r²SCAN single point with independent-particle optics (14 atoms, 243 k-points, 240 bands, k·p interpolation between the k-points): 1.9 min on 4 vCPUs (AMD EPYC)."]}}